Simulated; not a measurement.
{"formula": "Ba2SbO2SBr", "space_group": "P2_1/m", "property": "refractive index and optical absorption", "method": {"name": "r²SCAN+rVV10 by independent particles, moved to HSE06's gap, without excitons, local fields, phonons or spin–orbit coupling", "program": "dft", "known_error": "In our tests on 54 crystals with direct gaps over 1.2 eV, it missed the refractive index measured below the gap by 3% on average, while Abbe numbers were about a quarter too high, and absorption near the edge was often only half the measured."}, "notes": ["Local fields, which are strong in a molecule or a molecular ion, would lower the index most along its bonds, and can halve the birefringence. If p, d or f levels of Sb form a band edge, spin–orbit coupling mixes them, which can brighten a weak or forbidden transition, though not one that parity forbids, and can shrink the spread between polarisations.", "The onsets share the error of HSE06's gap. In our tests on 150 semiconductors to which it gave 1 to 4 eV, HSE06 missed the measured gap by 0.3 eV on average, and was up to about 1 eV too narrow in ionic ones.", "Coordinates of k are in the reciprocal axes of the conventional cell.", "The remaining notes are on the crystal's structure and ground state.", "The gap in r²SCAN+rVV10 is typically 20 to 30% too narrow, by our tests."], "structure": {"cell": {"a": 7.712, "b": 5.961, "c": 7.825, "beta": 92.65}, "sites": [["Ba", "2e", 0.0778, 0.25, 0.3276], ["Ba", "2e", 0.3224, 0.25, 0.8232], ["Sb", "2e", 0.6385, 0.25, 0.4753], ["O", "4f", 0.2016, 0.5103, 0.5769], ["S", "2e", 0.478, 0.25, 0.1995], ["Br", "2e", 0.8896, 0.25, 0.8948]], "relaxed_in": "r²SCAN+rVV10", "starting_structure": "a calculated one from the Open Quantum Materials Database"}, "values": {"refractive_index_at_long_wavelengths": 2.04, "electronic_permittivity": 4.15, "refractive_index_at_589_nm": 2.1, "refractive_index_at_589_nm_by_polarisation": {"at 31° from a": 2.01, "along b": 2.08, "at 34° from c": 2.22}, "birefringence_at_long_wavelengths": 0.178, "birefringence_at_589_nm": 0.213, "abbe_number": 21, "onset_of_direct_absorption_at_1_per_μm_eV": 3.98, "onset_above_band_gap_eV": 0.39, "onset_of_direct_absorption_at_10_per_μm_eV": 4.47, "direct_absorption_at_589_nm_per_μm": 0, "efficiency_of_an_ideal_solar_cell_0.5_μm_thick_by_direct_absorption_percent": 0.0}, "ground_state": {"method": "r²SCAN+rVV10", "program": "dft", "energy_above_hull_meV_per_atom": 11, "magnetic_order": "none"}, "notes_on_the_results": {"notes": ["Every transition is moved up by 0.61 eV, which makes the least direct gap 3.90 eV, as in HSE06. The band gap in HSE06 is 3.59 eV, and without phonons nothing is absorbed between the two.", "The transition across r²SCAN+rVV10's least direct gap, at a point near k = (0.11, 0, −0.22), is forbidden or nearly so: its Kane energy 2|p|²/m is under 0.01 eV. The first transition at that point whose mean Kane energy is 1 eV or more lies 1.09 eV higher.", "Some polarisation reaches 1 per μm at 3.95 eV, and at 4.29 eV all of them do, a spread of 0.33 eV. The first polarisation lies perpendicular to the ab plane and the last at 24° from a, 68° apart.", "Up to 11 eV, the mean ε₂, smoothed by 0.1 eV, has 5 peaks, of which the lowest in energy and the most prominent are 2.5 at 4.7 eV, 4.9 at 5.3 eV, 5.8 at 7.2 eV and 5.8 at 7.9 eV."]}, "run_times": {"this_property": ["HSE06 single point with band energies (14 atoms, 36 k-points, bands at 8 k-points): 14 s on 16 vCPUs (AMD EPYC).", "r²SCAN+rVV10 single point with independent-particle optics (14 atoms, 48 k-points, 24-point k-mesh for the optics, 146 bands, k·p interpolation between the k-points): 2.3 min on 4 vCPUs (Intel Xeon).", "r²SCAN+rVV10 single point with independent-particle optics (14 atoms, 48 k-points, 1 k-point for the optics, 49 empty bands): 73 s on 4 vCPUs (Intel Xeon).", "Together these used 18 vCPU-minutes."]}}